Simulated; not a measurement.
{"formula": "Na2H4Te2O7", "space_group": "P-1", "property": "surface energy and band edges", "of": {"face": "(0 1 0)", "termination": "H, with H at 0.45 Å, O at 0.54 Å, HO at 1.12 Å and H at 1.58 Å beneath it as cut"}, "method": {"name": "r²SCAN on a slab, with HSE06 for the band edges that are marked so", "program": "dft", "known_error": "In our tests on ten faces, ionisation energies were on average 0.4 eV off in HSE06 and 0.8 in r²SCAN, and up to 1.1 and 1.7 too low (MgO), and seven faces' affinities 0.3 and 0.4 eV off on average, and up to 0.9 and 1.2; the surface energy is untested."}, "notes": ["The cut isn't flat, but goes round some atoms.", "The slab is bare and stoichiometric. A learned potential (PET-OMat) chose its cut and starting positions, from which r²SCAN relaxed it, with its middle held. A reconstruction may have been missed.", "The values leave out spin–orbit coupling.", "The remaining notes are on the crystal's structure and ground state.", "The gap in r²SCAN is typically 20 to 30% too narrow, by our tests."], "caution": "Some of these results are doubtful; see the notes after them.", "values": {"surface_energy_J_per_m2": 0.3, "ionisation_energy_eV": 5.25, "electron_affinity_eV": 1.08, "ionisation_energy_hse06_eV": 5.81, "electron_affinity_hse06_eV": 0.8, "gap_at_face_eV": 4.17, "tensile_surface_stress_averaged_over_directions_N_per_m": 0.0, "outer_atoms_move_out_from_slab_middle_A": {"H": 0.23}}, "structure": {"cell": {"a": 5.6, "b": 6.142, "c": 11.624, "alpha": 93.19, "beta": 92.28, "gamma": 102.51}, "sites": [["Na", "2i", 0.1022, 0.2777, 0.0498], ["Na", "2i", 0.395, 0.7184, 0.4332], ["H", "2i", 0.0896, 0.3932, 0.8089], ["H", "2i", 0.226, 0.4679, 0.6392], ["H", "2i", 0.3025, 0.5856, 0.8629], ["H", "2i", 0.4483, 0.6578, 0.687], ["Te", "2i", 0.0455, 0.9884, 0.637], ["Te", "2i", 0.4552, 0.9343, 0.1375], ["O", "2i", 0.0338, 0.7405, 0.3232], ["O", "2i", 0.1497, 0.484, 0.8814], ["O", "2i", 0.2293, 0.0513, 0.5025], ["O", "2i", 0.2656, 0.9977, 0.9489], ["O", "2i", 0.3686, 0.5762, 0.6153], ["O", "2i", 0.3804, 0.1053, 0.7181], ["O", "2i", 0.4176, 0.2218, 0.1773]], "relaxed_in": "r²SCAN", "starting_structure": "a measured one from the Crystallography Open Database", "slab": {"atoms": 90, "thickness_A": 17.9, "surface_cell": {"a": 5.6, "b": 11.62, "gamma": 87.7}}}, "ground_state": {"method": "r²SCAN", "program": "dft", "energy_above_hull_meV_per_atom": 0, "magnetic_order": "none"}, "notes_on_the_results": {"notes": ["Relaxing moves H atoms by up to 1.0 Å, so the values are of a face that has rearranged, and may no longer end as it was cut.", "The cut breaks 6.1 Na–O (2.38 to 2.52 Å) bonds per nm², besides 3.1 H–O (1.74 Å) contacts and 3.1 H···O (1.80 Å) hydrogen bonds, for the two new faces together."]}, "run_times": {"this_property": ["The learned potential PET-OMat, first guess at the structure, which DFT may not use (30 atoms): 12 s on 4 vCPUs (AMD EPYC).", "The learned potential PET-OMat, screening and relaxations of candidate slabs, 4 runs: from 2.8 min (at most 128 atoms, 1 face) to 15 min (at most 128 atoms, 13 faces) on 16 vCPUs, summing to 31 min.", "r²SCAN relaxation in a fixed cell, 6 runs (cell with vacuum): from 10 s (60 atoms, 9 k-points, 5 steps) to 67 s (90 atoms, 6 k-points, 8 steps) on 16 vCPUs, summing to 4.0 min.", "r²SCAN single point, 11 runs: from 5 s (30 atoms, 40 k-points) to 2.2 min (150 atoms, 8 k-points, cell with vacuum) on 16 vCPUs, summing to 6.2 min.", "r²SCAN single point (30 atoms, 6 k-points, cell with vacuum): 19 s on 4 vCPUs (Intel Xeon).", "r²SCAN single point with band energies, 3 runs (cell with vacuum): from 48 s (60 atoms, 16 k-points, bands at 29 k-points) to 2.6 min (90 atoms, 8 k-points, bands at 22 k-points) on 16 vCPUs, summing to 4.7 min.", "r²SCAN single point with band energies, 2 runs (30 atoms, 18 k-points, bands at 1 k-point): 15 to 16 s each on 4 vCPUs (Intel Xeon).", "HSE06 single point with band energies (30 atoms, 18 k-points, bands at 5 k-points): 15 s on 16 vCPUs (AMD EPYC).", "HSE06 single point, 3 runs (cell with vacuum): from 21 s (30 atoms, 6 k-points) to 2.4 min (60 atoms, 6 k-points) on 16 vCPUs, summing to 3.2 min.", "Together these used 13 vCPU-hours.", "These runs were for 3 cuts of its faces together."]}}